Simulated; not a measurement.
{"formula": "Ba3GaSb", "space_group": "C2/m", "property": "band gap", "method": {"name": "HSE06, without phonons or spin–orbit coupling", "program": "dft", "known_error": "In our tests HSE06 closed several narrow gaps, of up to 0.3 eV, and an optical one of 0.75 eV. A zero can also be false where the real crystal has a lower symmetry."}, "caution": "The crystal's structure or ground state is in some doubt; see the notes after the results.", "values": {"band_gap_eV": 0.0}, "structure": {"cell": {"a": 18.238, "b": 4.66, "c": 9.651, "beta": 95.49}, "sites": [["Ba", "4i", 0.0482, 0, 0.1669], ["Ba", "4i", 0.2397, 0, 0.8157], ["Ba", "4i", 0.3937, 0, 0.4387], ["Ga", "4i", 0.215, 0, 0.4409], ["Sb", "4i", 0.3934, 0, 0.0785]], "relaxed_in": "r²SCAN+rVV10", "starting_structure": "a calculated one from the Alexandria database"}, "ground_state": {"method": "r²SCAN+rVV10", "program": "dft", "energy_above_hull_meV_per_atom": 88, "band_gap_eV": 0.0, "band_gap_with_spin_orbit_eV": 0.0, "magnetic_order": "ferromagnetic", "kind_of_order_is_decided_in_this_method": false}, "notes_on_the_results": {"notes": ["The valence and conduction bands overlap, by at least 0.30 eV.", "It isn't counted as a half-metal in HSE06: the spin of the positive moments has a gap of 0.07 eV, but the Fermi level lies at or beyond its upper edge.", "The remaining notes are on the crystal's structure and ground state.", "The crystal's relaxation began in space group P-1 with 10 atoms in the primitive cell, and ended within 0.03 Å of the higher symmetry of space group C2/m.", "The magnetic order is undecided, since a rougher run with opposed spins, which are slight within the atomic spheres, ended near or below parallel spins and wasn't followed up. DFT often gives a metal weak moments that the real one lacks, so this one's may not be real."]}, "run_times": {"this_property": ["HSE06 single point with band energies (10 atoms, 48 k-points, bands at 12 k-points, spin-polarised): 79 s on 32 vCPUs (Intel Xeon)."]}}